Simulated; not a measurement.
{"formula": "LaPd2CuGa2", "space_group": "Cmmm", "property": "optical response and colour of a metal", "method": {"name": "r²SCAN", "program": "dft", "known_error": "In our tests on 21 metals, its reflectance near 633 nm missed the measured one by 4 percentage points in the median, but by 19 to 28 in copper, TiN and AuAl₂, and in an earlier test by 38 in VN."}, "notes": ["The spectrum is that of independent particles, without local fields or spin–orbit coupling. The free electrons' damping isn't calculated, but taken as 0.1 eV. The transitions between bands are smeared by 0.1 eV, and their lifetimes, which would smooth peaks and dips, are left out.", "A reflectance is a flat surface's at normal incidence, and the colour is that of its mirror reflection in daylight. They and ε are means over polarisations. The film is free-standing and has that mean ε, and the sunlight is AM1.5G. The sphere is far smaller than the wavelength, and a value for a range is a mean over photon energy.", "r²SCAN misplaces the f levels of La, so the transitions from or to them are unreliable.", "The lowest plasmon is taken as the first energy at which ε₁ rises through zero with an ε₂ under 2, or under 5 if that zero is sharp. The strongest peak of energy loss can lie far higher. Over 8 eV ε₁ often grazes zero, so the plasmon can be many eV wide, and another zero could have counted. Its energy hasn't been tested against measurement."], "structure": {"cell": {"a": 5.696, "b": 9.396, "c": 3.984}, "sites": [["La", "2a", 0, 0, 0], ["Pd", "4f", 0.25, 0.25, 0.5], ["Cu", "2c", 0.5, 0, 0.5], ["Ga", "4i", 0, 0.3435, 0]], "relaxed_in": "r²SCAN", "starting_structure": "a calculated one from the Open Quantum Materials Database"}, "values": {"unscreened_plasma_energy_of_free_electrons_eV": 4.94, "least_unscreened_plasma_energy_over_polarisations_eV": 3.79, "polarisation_of_plasmon_and_onset": "along c", "lowest_plasmon_eV": 13.15, "interband_onset_eV": null, "reflectance_percent": {"450 nm": 45, "550 nm": 53, "633 nm": 58, "650 nm": 59}, "permittivity_at_633_nm": {"ε1": -5.1, "ε2": 13}, "interband_ε2": {"0.5 eV": 76, "0.75 eV": 35, "1 eV": 23, "1.25 eV": 23, "1.5 eV": 18, "2 eV": 12, "3 eV": 9.2, "5 eV": 7.9}, "plasmonic_quality_−ε1/ε2_at_633_nm": 0.4, "colour_CIELAB": {"L*": 78, "a*": 2, "b*": 9, "C*": 9}, "sunlight_absorbed_by_an_opaque_piece_percent": 39, "daylight_through_a_10_nm_film_percent": 37, "width_of_hyperbolic_range_eV": 0.0, "absorption_of_a_small_sphere_in_water_um2_per_um3": {"400 to 700 nm": 23, "700 to 1350 nm": 5.8}, "mean_interband_ε2_from_800_to_2500_nm": 31}, "ground_state": {"method": "r²SCAN", "program": "dft", "energy_above_hull_meV_per_atom": 65, "magnetic_order": "none"}, "notes_on_the_results": {"notes": ["The free electrons' plasma energy is 4.94 eV (3.8 along a, 4.5 along b and 6.2 along c). The plasmon is given for light polarised along c, where the crystal conducts best. That polarisation's ε₁ first rises through zero at 3.17 eV, but with an ε₂ of 6.4 that is too damped to count as a plasmon. The lowest zero that is sharp, or has little loss, is the plasmon at 13.15 eV.", "For light polarised along c, the ε₂ of the transitions between bands is already over 1 at 0.3 eV, the lowest energy that is looked at, so no onset is given. A clear window, in which it stays under 1 just above the plasmon, is looked for only where the plasmon lies under 5 eV.", "At 633 nm, by axis, ε is 1.4 + 15i along a, −3.2 + 13i along b and −14 + 10i along c. Depending on the polarisation, it reflects 48% along a, 52% along b and 75% along c, a contrast of 27 points.", "The absorption of a small sphere of it in water has no strong, clear peak between 0.5 and 5 eV, but rises to 63 μm² per μm³ by 5 eV. The sphere's plasmon needs ε₁ near −3.5 and a small ε₂.", "From 1.57 eV to 3.27 eV, ε₁ is negative for one polarisation and positive for another, and that is the widest of several such stretches. But to count as hyperbolic it has to be larger in size than ε₂ in both, and no such range is 0.05 eV wide. Within that stretch it comes nearest at 2.92 eV, where ε is −0.23 + 11i along a, 2.9 + 10i along b and −1.9 + 6.5i along c."]}, "run_times": {"this_property": ["r²SCAN single point with independent-particle optics (6 atoms, 576 k-points, 144-point k-mesh for the optics, 102 bands, k·p interpolation between the k-points): 67 s on 4 vCPUs (AMD EPYC)."]}}